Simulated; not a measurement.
{"formula": "YMgCo", "space_group": "Cmcm", "property": "Bader charges", "method": {"name": "r²SCAN, with Bader's analysis of the density", "program": "our DFT code", "known_error": "In our tests on over 100 crystals, our DFT code's and VASP's mean charges of an element differed by 0.01 e in the median, and by about 0.3 e at most, in perchlorates, where our DFT code's match a calculation with all the electrons."}, "notes": ["A Bader charge is not an oxidation state: in a salt it's usually smaller, and in an alloy it also counts how the atoms share the space.", "Our own script averages the atoms' charges, and gives any maximum of the density on a bond between two like atoms of a non-metal or metalloid to those atoms.", "Electrons between the atoms, as in an electride, count as an atom's unless the density has a maximum there.", "The remaining notes are on the crystal's structure and ground state.", "r²SCAN puts the magnetic metals Cr, Fe and Co too low in energy beside many of their compounds, so one that has been made can seem unstable, most of all where that element is among its competing phases.", "r²SCAN can give a metal moments that are too large, or that the real one lacks, and can choose the wrong order."], "structure": {"cell": {"a": 3.947, "b": 17.55, "c": 3.808}, "sites": [["Y", "4c", 0, 0.0888, 0.25], ["Mg", "4c", 0, 0.2969, 0.25], ["Co", "4c", 0, 0.4671, 0.25]], "relaxed_in": "r²SCAN", "starting_structure": "a calculated one from the Alexandria database"}, "values": {"mean_charges_e": {"Y": 1.48, "Mg": 0.13, "Co": -1.61}, "mean_basin_volumes_Å3": {"Y": 17.8, "Mg": 23.3, "Co": 24.8}}, "ground_state": {"method": "r²SCAN", "program": "our DFT code", "energy_above_hull_meV_per_atom": 14, "magnetic_order": "antiferromagnetic"}, "run_times": {"this_property": ["Our DFT code, r²SCAN single point with Bader charges (12 atoms, 360 k-points, spin-polarised): 41 s on 16 vCPUs (AMD EPYC)."]}}